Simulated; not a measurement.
{"formula": "Sr3Pd4Sn2As2", "space_group": "P-3m1", "property": "band gap", "method": {"name": "HSE06, without phonons or spin–orbit coupling, but for the values that name the coupling", "program": "dft", "known_error": "In our tests HSE06 closed several narrow gaps, of up to 0.3 eV, and an optical one of 0.75 eV. A zero can also be false where the real crystal has a lower symmetry."}, "structure": {"cell": {"a": 4.437, "c": 15.744}, "sites": [["Sr", "1a", 0, 0, 0], ["Sr", "2c", 0, 0, 0.2633], ["Pd", "2d", "1/3", "2/3", 0.1335], ["Pd", "2d", "1/3", "2/3", 0.6015], ["Sn", "2d", "1/3", "2/3", 0.4322], ["As", "2d", "1/3", "2/3", 0.8599]], "relaxed_in": "r²SCAN", "starting_structure": "a calculated one from the Alexandria database"}, "values": {"band_gap_eV": 0.0, "band_gap_with_spin_orbit_eV": 0.0}, "ground_state": {"method": "r²SCAN", "program": "dft", "energy_above_hull_meV_per_atom": 95, "band_gap_eV": 0.0, "band_gap_with_spin_orbit_eV": 0.0, "magnetic_order": "none"}, "notes_on_the_results": {"notes": ["When HSE06 is made self-consistent with spin–orbit coupling, there is still no gap."]}, "run_times": {"this_property": ["HSE06 single point with band energies (11 atoms, 72 k-points, bands at 4 k-points): 43 s on 16 vCPUs (AMD EPYC).", "r²SCAN+SOC single point with band energies (11 atoms, 144 k-points, with a search for the band edges over many further k-points): 19 s on 16 vCPUs (AMD EPYC).", "HSE06+SOC single point with band energies (11 atoms, 72 k-points, bands at 2 k-points): 3.4 min on 32 vCPUs (AMD EPYC).", "Together these used 2.1 vCPU-hours."]}}